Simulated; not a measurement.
{"formula": "K2Cu2PdBr6", "space_group": "C2/m", "property": "refractive index and optical absorption", "method": {"name": "r²SCAN+rVV10 by independent particles, moved to HSE06's gap, without excitons, local fields, phonons or spin–orbit coupling", "program": "dft", "known_error": "In our tests on 54 crystals with direct gaps over 1.2 eV, it missed the refractive index measured below the gap by 3% on average, while Abbe numbers were about a quarter too high, and absorption near the edge was often only half the measured."}, "notes": ["The onsets share the error of HSE06's gap. In our tests on nine compounds of Pd, Pt or Ir without moments, none an oxide, fluoride or chloride, HSE06 missed the measured gap by 0.3 eV on average, either way.", "Coordinates of k are in the reciprocal axes of the conventional cell.", "The remaining notes are on the crystal's structure and ground state.", "r²SCAN binds monovalent Cu in halides too weakly against divalent Cu and the metal, by 0.3 to 0.5 eV for each Cu atom in our tests against measurement. So it makes the real CuCl, CuBr and CuI unstable, and halides with less Cu too stable.", "r²SCAN+rVV10 puts Cu's and Ag's filled d levels too high, so such a compound's gap is typically 1 to 2 eV too narrow, and can close."], "caution": "Some of these results are doubtful; see the notes after them.", "values": {"refractive_index_at_long_wavelengths": 2.16, "electronic_permittivity": 4.71, "refractive_index_at_589_nm": 3.11, "refractive_index_at_589_nm_by_polarisation": {"at 9° from a": 2.0, "nearly perpendicular to the ab plane": 3.0, "along b": 4.32}, "birefringence_at_long_wavelengths": 0.494, "birefringence_at_589_nm": 2.315, "abbe_number": null, "onset_of_direct_absorption_at_1_per_μm_eV": 1.84, "onset_above_band_gap_eV": 0.18, "onset_of_direct_absorption_at_10_per_μm_eV": 2.07, "direct_absorption_at_589_nm_per_μm": 16, "efficiency_of_an_ideal_solar_cell_0.5_μm_thick_by_direct_absorption_percent": 22.9}, "structure": {"cell": {"a": 14.218, "b": 7.155, "c": 5.977, "beta": 98.8}, "sites": [["K", "4i", 0.2041, 0, 0.7132], ["Cu", "4i", 0.4752, 0, 0.2728], ["Pd", "2a", 0, 0, 0], ["Br", "4i", 0.3099, 0, 0.2385], ["Br", "8j", 0.0767, 0.2384, 0.2616]], "relaxed_in": "r²SCAN+rVV10", "starting_structure": "a calculated one from the Alexandria database"}, "ground_state": {"method": "r²SCAN+rVV10", "program": "dft", "energy_above_hull_meV_per_atom": 34, "magnetic_order": "none"}, "notes_on_the_results": {"notes": ["Every transition is moved up by 1.03 eV, which makes the least direct gap 1.81 eV, as in HSE06. The band gap in HSE06 is 1.67 eV, and without phonons nothing is absorbed between the two.", "The transition across r²SCAN+rVV10's least direct gap, at the zone-boundary point k = (0.5, 0.5, −0.5), is forbidden or nearly so: its Kane energy 2|p|²/m is under 0.01 eV. No transition at that point up to 3.0 eV higher has a mean Kane energy of 1 eV.", "Some polarisation reaches 1 per μm at 1.83 eV, and at 1.95 eV all of them do, a spread of 0.13 eV. The first polarisation lies at 15° from c and the last nearly perpendicular to the bc plane, 82° apart.", "Up to 9 eV, the mean ε₂, smoothed by 0.1 eV, has peaks of 5.7 at 2.2 eV, 3.2 at 4.2 eV and 3.3 at 6.1 eV.", "Light of 589 nm lies above the direct gap, so the index there is the real part of a complex one, which we haven't tested and which can change fast with the wavelength. The mean index doesn't rise from 656 nm to 486, where it is 2.66 and 1.98, so it has no Abbe number.", "The mean indices, the absorption, its onsets and the efficiency are from n and k averaged over the three principal polarisations, whose permittivities are the eigenvalues of the complex tensor. The electronic permittivity is the mean of those eigenvalues in the static limit, and so needn't be the mean index squared. At 589 nm the three polarisations have indices of 2.01, 3.00 and 4.32, and coefficients 4πk/λ of 3.3, 13 and 33 per μm. The onsets that are given for single polarisations are for linear ones, which needn't be these. Where the polarisations differ much, a real film or powder can be far from their mean, depending on its grains' size and orientation.", "Sunlight (AM1.5G) offers 23.5 mA/cm² above the band gap of 1.67 eV, of which a film 500 nm thick on a mirror, with no reflection at its front, absorbs 18.3 by direct transitions. With only the radiative loss of a perfect absorber with that gap, a film's efficiency would be 22.9%. That is as uncertain as the absorption near the edge.", "The shift exceeds the gap that it corrects, so the strength of the absorption near the edge is uncertain."]}, "run_times": {"this_property": ["HSE06 single point with band energies, 2 runs (11 atoms, 60 k-points): 16 s (bands at 3 k-points) and 33 s (bands at 1 k-point) on 16 vCPUs.", "r²SCAN+rVV10 single point with independent-particle optics (11 atoms, 120 k-points, 60-point k-mesh for the optics, 117 bands, k·p interpolation between the k-points): 16 s on 16 vCPUs (Intel Xeon).", "r²SCAN+rVV10 single point with independent-particle optics (11 atoms, 120 k-points, 1 k-point for the optics, 23 empty bands): 20 s on 16 vCPUs (Intel Xeon).", "Together these used 23 vCPU-minutes."]}}